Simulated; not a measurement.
{"formula": "Ga2O3", "crystal": "α-Ga2O3", "space_group": "R-3c", "property": "how much a point defect lowers the lattice thermal conductivity", "of": {"defect": "H between the atoms", "charge": 1, "unpaired_electrons": 0, "masses_amu": {"H": 1.0}, "1e20_per_cm3_as_percent_of_the_atoms": 0.097}, "series": ["Defects between the atoms in α-Ga2O3, at a charge of +1, as scatterers of heat", "H between the atoms in α-Ga2O3, at each charge, as a scatterer of heat", "H between the atoms in different crystals, at a charge of +1, as a scatterer of heat"], "method": {"programs": "VASP 6.6.1 for the forces, phono3py 4.13 for three-phonon scattering and the Boltzmann equation, FourPhonon 1.3 for four-phonon scattering, and our own scripts for the sum over the three lowest branches, isotope scattering (by Tamura's formula), relaxations, force constants and T-matrix", "steps": ["The defect's spin and starting structure were taken from a separate search of ours in VASP, among several structures. By that search's energies in r²SCAN, set against HSE06's band edges, this is its stable charge for Fermi levels from 0 to 4.62 eV above the valence-band top, in a gap of 4.64 eV.", "It was relaxed in r²SCAN in supercells of 80 and 160 sites, and from r²SCAN's structure in HSE06 and in PBEsol in 80, each at that method's own lattice constants, in a uniform background charge. Its distances and stretching constants are given for the large supercell in r²SCAN, and for the small one in the other two.", "In each of those, force constants were calculated for the guest and its first neighbours, and for any far-moved or spin-bearing atoms and their neighbours, by moves of ±0.02 Å, with symmetry used for equivalent atoms. In r²SCAN's small supercell that was done for the nearest 17 atoms, out to about the second neighbours, and every method takes the outer ones' part from there. In r²SCAN's large supercell it was also done for 2 atoms at the ends of the bonds beyond those that the strain weakens most, and every method takes their part from there. HSE06 and PBEsol take the change from the small supercell to the large one from r²SCAN. Further out, to about 8 Å, the change in the force constants comes from the defect's strain and the pure crystal's third-order constants.", "Each phonon's rate of scattering is the T-matrix's, which holds to all orders for one defect in an endless crystal (after Mingo and others, 2010). It's averaged over the defect's orientations, multiplied by the concentration, and added to the phonon's other rates. A rate that is given for a frequency is a weighted mean over the phonons within about 12% of it, each scaled to it as the fourth power (or within about 20% and as the square, for the pure crystal's). So near a sharp resonance it can be far from the rate at that very frequency. Mass and bonds interfere, so their separate parts don't add up to the whole. A resonance here is a frequency at which one scattering channel's phase shift rises through an odd multiple of π/2, where that channel scatters as strongly as it can. It may be sharp or very broad, and is counted only if the shift goes on by at least 0.1π before it falls back. The shifts are found with the crystal's spectrum smoothed over about 0.2% of its highest frequency, so a resonance that needs a sharper feature of that spectrum, such as a flat band's edge, isn't counted. In 200 tests on coarser grids of frequencies and wavevectors, 96% gave the same result within 3%. In the others the lowest resonance moved by up to 60%, or was found on only one grid.", "The pure crystal was relaxed in each method, at 0 K and with no thermal expansion. HSE06's was relaxed in r²SCAN with the hybrid's change in the forces and stress added, as found in a supercell of 80 atoms.", "Its harmonic force constants come from moving each atom by ±0.02 Å, in r²SCAN in a supercell of 160 atoms. HSE06's and PBEsol's are those, plus the method's own difference from r²SCAN in 80 atoms. Each supercell has one k-point, away from Γ, and a cutoff of 420 eV. The dipoles' long-range part has VASP's Born charges in PBEsol, and the electronic permittivity in r²SCAN from our DFT code. It's multiplied by 1.05 in HSE06 and 0.90 in PBEsol, as fitted to their distant force constants.", "Its third- and fourth-order constants were fitted to the forces in small, randomly shaken supercells, in r²SCAN and in PBEsol. HSE06 has no fit of its own. It takes r²SCAN's, with the third order multiplied by 0.96, the ratio of the two methods' cubic forces in one shaken supercell.", "The conductivity is the lattice's alone, with three-phonon, four-phonon and natural isotope scattering, and is a mean over directions unless one is named. Relaxation times were summed over a mesh of 2,535 wavevectors, except in the three lowest branches, which our own script summed over 6,000 distinct ones that crowd towards Γ. There the three- and four-phonon rates are interpolated, with the three-phonon ones near Γ calculated on meshes two and four times as fine. For longer waves than were calculated, both are taken to fall as the square of the frequency. What the full solution of the Boltzmann equation adds to the relaxation times' result was taken from a mesh of 441 wavevectors, and the tunnelling between branches was added."], "known_error": "This method missed our pass mark against measurements at 300 K. For 11 impurities that give few free carriers, r²SCAN's added thermal resistivity is typically off by a factor of 1.6, either way, where the mark was 1.5. The worst three are off by 2.5 to 3, and the conductivity itself typically by 22%. Of 21 pairs of their samples that differ clearly, 15 are in the right order. A twelfth impurity gave no result. No oxide or interstitial is in that check. It's much worse for dopants that give free carriers. For five in Si, 3C-SiC and GaN, the measured added resistivity is typically four times r²SCAN's, and can be far more, probably because the carriers' own scattering is left out. So these values aren't those of a crystal with that many free carriers. The change in the force constants is cut off beyond the nearest atoms, in every method alike. Against r²SCAN's own forces for a frozen sound wave, on ten dopants, that put the bonds' part of the scattering off by about 10% in the middle of the acoustic band, and by a typical factor of 1.5 (2.7 at worst) at the lowest frequencies tested, either way. Against published calculations of 12 defects, r²SCAN's added resistivity is within 40% for nine. For three shallow dopants it's about two to four times smaller than theirs, which we haven't explained."}, "results": {"r²SCAN": {"mean_conductivity_at_300_K_without_free_carriers_W_per_m_K": {"pure": 16.2, "1e17 per cm³": 16.2, "1e18 per cm³": 16.2, "1e19 per cm³": 16.1, "1e20 per cm³": 15.2, "1e21 per cm³": 11.1}, "defects_per_cm3_that_lower_it_by": {"a tenth": 1.8e+20, "half": "over 1e21"}, "with_1e20_defects_per_cm3": {"fall_at_300_K_percent": 6.1, "added_thermal_resistivity_at_300_K_m_K_per_kW": 4.0, "conductivity_at_300_K_with_part_of_the_scattering_W_per_m_K": {"the change of the bonds alone, as if the guest had no mass": 15.2}, "other_conductivities_W_per_m_K": {"across c, at 300 K": {"pure": 16.4, "with_defects": 15.5}, "along c, at 300 K": {"pure": 15.7, "with_defects": 14.6}, "at 200 K": {"pure": 28.0, "with_defects": 25.1}, "at 400 K": {"pure": 11.6, "with_defects": 11.1}, "at 600 K": {"pure": 7.45, "with_defects": 7.27}, "with boundaries that limit free paths to 20 nm, at 300 K": {"pure": 5.98, "with_defects": 5.66}, "with boundaries that limit free paths to 100 nm, at 300 K": {"pure": 9.24, "with_defects": 8.61}, "with boundaries that limit free paths to 1000 nm, at 300 K": {"pure": 13.1, "with_defects": 12.2}}, "below_which_half_of_the_heat_is_carried_by_relaxation_times_at_300_K": {"frequency_THz": {"pure": 2.6}, "free_path_nm": {"pure": 65}}, "mean_scattering_rates_of_phonons_at_300_K_per_ns": {"1.5 THz": {"by_the_defects": 0.64, "by_their_bonds_alone": 0.64, "in_the_pure_crystal": 40}, "2 THz": {"by_the_defects": 2.4, "by_their_bonds_alone": 2.4, "in_the_pure_crystal": 70}, "3 THz": {"by_the_defects": 28, "by_their_bonds_alone": 27, "in_the_pure_crystal": 180}, "4 THz": {"by_the_defects": 48, "by_their_bonds_alone": 48, "in_the_pure_crystal": 370}, "6 THz": {"by_the_defects": 40, "by_their_bonds_alone": 39, "in_the_pure_crystal": 420}, "8 THz": {"by_the_defects": 82, "by_their_bonds_alone": 81, "in_the_pure_crystal": 850}}}, "lowest_resonance": {"frequency_THz": 4.1}, "the_guest's_neighbours": [{"to": "1 O", "distance_Å": 0.99, "stretching_constant_eV_per_Å2": 35.9}, {"to": "1 O", "distance_Å": 1.76, "stretching_constant_eV_per_Å2": -1.8}, {"to": "1 Ga", "distance_Å": 2.11, "stretching_constant_eV_per_Å2": 3.3}, {"to": "1 Ga", "distance_Å": 2.2, "stretching_constant_eV_per_Å2": 3.2}, {"to": "1 O", "distance_Å": 2.28, "stretching_constant_eV_per_Å2": -0.4}, {"to": "1 Ga", "distance_Å": 2.37, "stretching_constant_eV_per_Å2": 2.0}], "principal_stiffnesses_against_moving_that_atom_alone_eV_per_Å2": {"H": [2.8, 5.8, 36.3]}}, "HSE06": {"mean_conductivity_at_300_K_without_free_carriers_W_per_m_K": {"pure": 14.6, "1e17 per cm³": 14.6, "1e18 per cm³": 14.6, "1e19 per cm³": 14.5, "1e20 per cm³": 13.7, "1e21 per cm³": 10.2}, "defects_per_cm3_that_lower_it_by": {"a tenth": 1.9e+20, "half": "over 1e21"}, "with_1e20_defects_per_cm3": {"fall_at_300_K_percent": 5.7, "added_thermal_resistivity_at_300_K_m_K_per_kW": 4.2, "conductivity_at_300_K_with_part_of_the_scattering_W_per_m_K": {"the change of the bonds alone, as if the guest had no mass": 13.7}, "other_conductivities_W_per_m_K": {"across c, at 300 K": {"pure": 14.7, "with_defects": 13.9}, "along c, at 300 K": {"pure": 14.4, "with_defects": 13.4}, "at 200 K": {"pure": 24.8, "with_defects": 22.4}, "at 400 K": {"pure": 10.4, "with_defects": 10.0}, "at 600 K": {"pure": 6.83, "with_defects": 6.67}, "with boundaries that limit free paths to 20 nm, at 300 K": {"pure": 5.68, "with_defects": 5.4}, "with boundaries that limit free paths to 100 nm, at 300 K": {"pure": 8.57, "with_defects": 8.03}, "with boundaries that limit free paths to 1000 nm, at 300 K": {"pure": 11.9, "with_defects": 11.1}}, "below_which_half_of_the_heat_is_carried_by_relaxation_times_at_300_K": {"frequency_THz": {"pure": 2.6}, "free_path_nm": {"pure": 58}}, "mean_scattering_rates_of_phonons_at_300_K_per_ns": {"1.5 THz": {"by_the_defects": 0.75, "by_their_bonds_alone": 0.75, "in_the_pure_crystal": 47}, "2 THz": {"by_the_defects": 2.8, "by_their_bonds_alone": 2.8, "in_the_pure_crystal": 82}, "3 THz": {"by_the_defects": 31, "by_their_bonds_alone": 30, "in_the_pure_crystal": 220}, "4 THz": {"by_the_defects": 49, "by_their_bonds_alone": 48, "in_the_pure_crystal": 420}, "6 THz": {"by_the_defects": 43, "by_their_bonds_alone": 42, "in_the_pure_crystal": 470}, "8 THz": {"by_the_defects": 85, "by_their_bonds_alone": 84, "in_the_pure_crystal": 980}}}, "lowest_resonance": {"frequency_THz": 4.1}, "the_guest's_neighbours": [{"to": "1 O", "distance_Å": 0.99, "stretching_constant_eV_per_Å2": 38.4}, {"to": "1 O", "distance_Å": 1.76, "stretching_constant_eV_per_Å2": -1.9}, {"to": "1 Ga", "distance_Å": 2.11, "stretching_constant_eV_per_Å2": 3.3}, {"to": "1 Ga", "distance_Å": 2.2, "stretching_constant_eV_per_Å2": 3.2}, {"to": "1 O", "distance_Å": 2.26, "stretching_constant_eV_per_Å2": -0.5}, {"to": "1 Ga", "distance_Å": 2.37, "stretching_constant_eV_per_Å2": 2.0}], "principal_stiffnesses_against_moving_that_atom_alone_eV_per_Å2": {"H": [2.8, 5.9, 38.4]}}, "PBEsol": {"mean_conductivity_at_300_K_without_free_carriers_W_per_m_K": {"pure": 15.1, "1e17 per cm³": 15.1, "1e18 per cm³": 15.1, "1e19 per cm³": 15.0, "1e20 per cm³": 14.2, "1e21 per cm³": 10.5}, "defects_per_cm3_that_lower_it_by": {"a tenth": 1.9e+20, "half": "over 1e21"}, "with_1e20_defects_per_cm3": {"fall_at_300_K_percent": 5.8, "added_thermal_resistivity_at_300_K_m_K_per_kW": 4.1, "conductivity_at_300_K_with_part_of_the_scattering_W_per_m_K": {"the change of the bonds alone, as if the guest had no mass": 14.2}, "other_conductivities_W_per_m_K": {"across c, at 300 K": {"pure": 15.4, "with_defects": 14.6}, "along c, at 300 K": {"pure": 14.4, "with_defects": 13.5}, "at 200 K": {"pure": 26.0, "with_defects": 23.5}, "at 400 K": {"pure": 10.8, "with_defects": 10.3}, "at 600 K": {"pure": 6.99, "with_defects": 6.83}, "with boundaries that limit free paths to 20 nm, at 300 K": {"pure": 5.72, "with_defects": 5.42}, "with boundaries that limit free paths to 100 nm, at 300 K": {"pure": 8.75, "with_defects": 8.17}, "with boundaries that limit free paths to 1000 nm, at 300 K": {"pure": 12.3, "with_defects": 11.5}}, "below_which_half_of_the_heat_is_carried_by_relaxation_times_at_300_K": {"frequency_THz": {"pure": 2.5}, "free_path_nm": {"pure": 62}}, "mean_scattering_rates_of_phonons_at_300_K_per_ns": {"1.5 THz": {"by_the_defects": 0.65, "by_their_bonds_alone": 0.65, "in_the_pure_crystal": 43}, "2 THz": {"by_the_defects": 2.4, "by_their_bonds_alone": 2.4, "in_the_pure_crystal": 75}, "3 THz": {"by_the_defects": 29, "by_their_bonds_alone": 28, "in_the_pure_crystal": 200}, "4 THz": {"by_the_defects": 45, "by_their_bonds_alone": 44, "in_the_pure_crystal": 380}, "6 THz": {"by_the_defects": 51, "by_their_bonds_alone": 50, "in_the_pure_crystal": 420}, "8 THz": {"by_the_defects": 82, "by_their_bonds_alone": 82, "in_the_pure_crystal": 940}}}, "lowest_resonance": {"frequency_THz": 3.9}, "the_guest's_neighbours": [{"to": "1 O", "distance_Å": 1.02, "stretching_constant_eV_per_Å2": 29.7}, {"to": "1 O", "distance_Å": 1.69, "stretching_constant_eV_per_Å2": -2.2}, {"to": "1 Ga", "distance_Å": 2.08, "stretching_constant_eV_per_Å2": 3.3}, {"to": "1 Ga", "distance_Å": 2.22, "stretching_constant_eV_per_Å2": 3.1}, {"to": "1 O", "distance_Å": 2.31, "stretching_constant_eV_per_Å2": -0.4}, {"to": "1 Ga", "distance_Å": 2.41, "stretching_constant_eV_per_Å2": 2.0}], "principal_stiffnesses_against_moving_that_atom_alone_eV_per_Å2": {"H": [3.0, 5.9, 29.1]}}}, "agreement": "At 300 K, 1e20 of these defects per cm³ lower the mean conductivity by 6.1% in r²SCAN, 5.7% in HSE06 and 5.8% in PBEsol. So the methods agree closely on the added resistivity, whose largest value is 1.04 times the smallest. The lowest resonance is at 4.1 THz in r²SCAN, 4.1 THz in HSE06 and 3.9 THz in PBEsol.", "structure": {"host": {"cell_in_Å": {"r²SCAN": {"a": 4.996, "c": 13.465}, "HSE06": {"a": 4.986, "c": 13.454}, "PBEsol": {"a": 5.004, "c": 13.452}}, "sites_in_r²SCAN": [["Ga", "12c", 0.0, 0.0, 0.1448], ["O", "18e", 0.3033, 0.0, 0.25]], "starting_structure": "a measured one from the Crystallography Open Database"}, "the_guest's_place_in_r²SCAN_as_fractions_of_the_cell": [0.259, 0.837, 0.187], "nearby_atoms_in_r²SCAN_in_Å_from_the_guest_with_x_along_a_and_y_in_the_plane_of_a_and_b": [["H", 0.0, 0.0, 0.0], ["O", 0.0, 0.61, 0.78], ["O", -0.89, -0.78, -1.3], ["Ga", -1.85, 0.78, -0.66], ["Ga", 0.9, -0.82, 1.83], ["O", 1.57, 0.84, -1.41], ["Ga", 0.86, 2.21, -0.04], ["O", 0.06, -2.29, 0.88], ["Ga", 0.82, -0.73, -2.27], ["O", -0.72, 2.14, -1.38], ["O", -2.44, -0.57, 0.85], ["Ga", -1.69, -2.17, 0.05], ["O", 2.56, -0.62, 0.88], ["Ga", -1.76, 0.66, 2.31], ["O", 1.78, -2.16, -1.39], ["O", -0.7, -0.74, 3.1], ["O", -2.44, 1.99, 0.83]]}, "notes": {"on all the methods": ["These values are for this defect alone, spread at random, with no clusters or precipitates. The higher concentrations may be far more than the crystal can dissolve.", "A charged defect comes with free carriers or with other defects that balance its charge, and their own scattering is left out, as is any heat that carriers conduct. For a shallow dopant, the free carriers can scatter more than the dopant does.", "The charge's pull on the ions is included only within the supercell. In 16 tests in r²SCAN, carrying it on to 11 Å by Coulomb's law typically raised the added resistivity by about 10% (from −4 to +21%), so it's probably a little low here, unless other charges screen that pull. The rates at the lowest frequencies typically rose by half, and at most nearly threefold, while some others fell. In 56 more tests it moved the lowest resonance by over 10% in about a tenth, and at most by a factor of two.", "Spin–orbit coupling is left out.", "In r²SCAN, the added resistivity at 1e20 per cm³ changes by 1.1% without the finest mesh of wavevectors, by relaxation times, and by 9.6% if the second neighbours' own force constants come from the strain alone.", "One of the pure crystal's shear moduli can be found from its long waves in two ways, which elasticity requires to agree. As speeds of sound, they differ by 13% in r²SCAN, probably from errors in the supercell's most distant force constants. ", "The pure crystal's own force constants and scattering rates were calculated once beforehand, in 842 core-hours, which the runs below leave out.", "VASP prints its BRMIX warning once in a charged cell's first, rough run, since that starts from neutral atoms' density. That one is harmless."]}, "run_times": ["r²SCAN relaxation in VASP (81 atoms): 1,525 s on 16 vCPUs (AMD EPYC).", "r²SCAN force constants in VASP, 5 runs (81 atoms): 780 to 4,134 s each on 16 vCPUs (AMD EPYC, Intel Xeon).", "the change in the force constants, and the supercell's stability, 5 runs: 1 to 2 s each on 4 vCPUs (AMD EPYC, Intel Xeon).", "r²SCAN relaxation in VASP (161 atoms): 1,341 s on 32 vCPUs (AMD EPYC).", "r²SCAN force constants in VASP, 10 runs (161 atoms): 1,518 to 3,154 s each on 32 vCPUs (AMD EPYC, Intel Xeon).", "the T-matrix, and the Boltzmann equation in phono3py, 3 runs: 164 to 269 s each on 16 vCPUs (AMD EPYC, Intel Xeon).", "the scattering's phase shifts, for any resonances, 3 runs: 58 to 127 s each on 16 vCPUs (AMD EPYC).", "HSE06 relaxation in VASP (81 atoms): 1,100 s on 32 vCPUs (Intel Xeon).", "HSE06 force constants in VASP, 8 runs (81 atoms): 1,734 to 2,675 s each on 32 vCPUs (AMD EPYC, Intel Xeon).", "PBEsol relaxation in VASP (81 atoms): 309 s on 16 vCPUs (AMD EPYC).", "PBEsol force constants in VASP (81 atoms): 2,405 s on 16 vCPUs (Intel Xeon)."]}